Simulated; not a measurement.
{"formula": "Ti4GeBi2", "space_group": "I4/mcm", "property": "magnetic moments under pressure", "method": {"name": "r²SCAN, from cells of slightly less and more volume with the shape and atoms relaxed, at 0 K", "program": "dft", "known_error": "In our tests of r²SCAN on three strongly magnetic metals, the net moment's fall with pressure was within 12% of the measured one in two of them, but three times too small in YFe₂, and in 29 crystals whose d ln m/d ln V was 1 or more, another meta-GGA found no magnetic order in half, and typically differed by a factor of two in the rest."}, "notes": ["The values leave out spin–orbit coupling.", "The remaining notes are on the crystal's structure and ground state.", "r²SCAN can give a metal moments that are too large, or that the real one lacks, and can choose the wrong order."], "caution": "Some of these results are doubtful; see the notes after them.", "values": {"log_moment_slope_with_log_volume": 3.92, "hydrostatic_bulk_modulus_GPa": 84.3}, "structure": {"cell": {"a": 10.535, "c": 5.017}, "sites": [["Ti", "16k", 0.0852, 0.2031, 0], ["Ge", "4a", 0, 0, 0.25], ["Bi", "8h", 0.1406, 0.6406, 0]], "relaxed_in": "r²SCAN", "starting_structure": "a guess, made by putting other elements into another crystal's structure, and relaxing or resizing it with learned potentials"}, "ground_state": {"method": "r²SCAN", "program": "dft", "energy_above_hull_meV_per_atom": 16, "magnetic_order": "antiferromagnetic", "kind_of_order_is_decided_in_this_method": false}, "notes_on_the_results": {"notes": ["With 2% less and more volume (steps of 0.02 in ln V), and the shape and atoms relaxed, in the same magnetic order, the pressure changes by +1.77 and −1.60 GPa, which is a bulk modulus of 84.3 GPa. Each 1% of volume changes a by 0.37% and c by 0.27%.", "The integral of the spin density's size, which is 0.40 μB per atom, changes by −7.94% when squeezed and by +7.74% when stretched, so d ln m/d ln V is 3.92.", "Its elastic constants didn't settle whether the structure is mechanically stable, and these results are for it with its symmetry kept.", "The remaining notes are on the crystal's structure and ground state.", "The magnetic order is undecided, since the lowest states are too close to rank with confidence."]}, "run_times": {"this_property": ["r²SCAN relaxation in a fixed cell, 5 runs (28 atoms, 160 k-points, spin-polarised): from 52 s (1 step) to 1.8 min (4 steps) on 16 vCPUs (AMD EPYC), summing to 6.5 min."]}}